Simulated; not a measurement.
{"formula": "(NH4)2S2O8", "space_group": "P2_1/c", "property": "band gap", "method": {"name": "HSE06, without phonons or spin–orbit coupling, but for the values that name the coupling", "program": "dft", "known_error": "In our tests on crystals of molecules or rare-gas atoms, HSE06's gap was 2 to 4.6 eV narrower than our G₀W₀'s and 3.8 narrower than one measured band gap, though 0.3 above one edge of absorption."}, "notes": ["HSE06's band edges were sought on its k-mesh, at points where the ground state's bands lie at or near their edges, and where its own levels pointed to a narrower gap. So a place that symmetry doesn't fix is usually taken from those bands, and is only rough.", "Coordinates of k are in the reciprocal axes of the conventional cell."], "structure": {"cell": {"a": 6.157, "b": 7.791, "c": 9.379, "beta": 126.75}, "sites": [["N", "4e", 0.0678, 0.1121, 0.3403], ["H", "4e", 0.0459, 0.7085, 0.2476], ["H", "4e", 0.0582, 0.5159, 0.1739], ["H", "4e", 0.1939, 0.0627, 0.3133], ["H", "4e", 0.1774, 0.1569, 0.4686], ["S", "4e", 0.4253, 0.6503, 0.6388], ["O", "4e", 0.2404, 0.5921, 0.6747], ["O", "4e", 0.291, 0.1602, 0.7073], ["O", "4e", 0.3369, 0.7045, 0.0203], ["O", "4e", 0.4087, 0.0193, 0.0253]], "relaxed_in": "r²SCAN+rVV10", "starting_structure": "a measured one from the Crystallography Open Database"}, "values": {"band_gap_eV": 6.3, "gap_type": "indirect, but nearly direct", "valence_top_at": "zone-boundary point k = (0.5, 0, 0)", "conduction_bottom_at": "near k = (0.4, 0, −0.4)", "least_direct_gap_eV": 6.32, "least_direct_gap_at": "zone-boundary point k = (0.5, 0, 0)", "band_gap_with_spin_orbit_eV": 6.3}, "ground_state": {"method": "r²SCAN+rVV10", "program": "dft", "energy_above_hull_meV_per_atom": 126, "band_gap_eV": 4.59, "magnetic_order": "none"}, "notes_on_the_results": {"notes": ["Spin–orbit coupling doesn't change the gap in r²SCAN on this structure, and so is taken not to change HSE06's."]}, "run_times": {"this_property": ["HSE06 single point with band energies (40 atoms, 16 k-points, bands at 7 k-points): 32 s on 16 vCPUs (Intel Xeon).", "r²SCAN single point, 2 runs (40 atoms): 7 s (36 k-points) and 10 s (112 k-points) on 16 vCPUs.", "r²SCAN single point with band energies, 3 runs (40 atoms, 36 k-points): from 7 s (bands at 21 k-points) to 23 s (bands at 75 k-points) on 16 vCPUs, summing to 40 s.", "r²SCAN+SOC single point with band energies (40 atoms, 36 k-points, with a search for the band edges over many further k-points): 51 s on 16 vCPUs (Intel Xeon).", "Together these used 37 vCPU-minutes.", "Of these, the runs added for a study of the band edges with spin–orbit coupling (methods run: r²SCAN, r²SCAN+SOC) used 29 vCPU-minutes.", "A calculation may also rest on runs that weren't added for it."]}}